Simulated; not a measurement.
{"formula": "Rb2PaI2Cl4", "space_group": "I4/mmm", "property": "band gap", "method": {"name": "HSE06, without phonons or spin–orbit coupling", "program": "dft", "known_error": "We have no test on such magnets, and in our tests on four magnetic dioxides of actinides HSE06 missed the measured gap by 0.3 eV on average."}, "notes": ["Whether the gap is direct is judged in the zone of the magnetic cell, which is twice as large as the crystal's primitive cell and folds its bands.", "Spin–orbit coupling, which is left out, splits a partly filled f shell, and may change this gap markedly.", "The remaining notes are on the crystal's structure and ground state.", "Few compounds of Pa have been made, so a missing competing phase is likelier than usual.", "A partly filled 5f shell has several states in r²SCAN, and a calculation can end in one that is up to 0.1 eV per atom above the lowest, with another gap and another ranking of the magnetic orders.", "r²SCAN puts the filled 5f levels of protactinium too high and the empty ones too low, so the real gap may be much wider than r²SCAN's, as it was by 1.5 to 2 eV in our tests of three dioxides.", "r²SCAN+rVV10 can choose the wrong magnetic order, or give one to a crystal that really has none."], "caution": "The crystal's structure or ground state is in some doubt; see the notes after the results.", "structure": {"cell": {"a": 7.578, "c": 11.341}, "sites": [["Rb", "4d", 0, 0.5, 0.25], ["Pa", "2a", 0, 0, 0], ["I", "4e", 0, 0, 0.269], ["Cl", "8h", 0.2444, 0.2444, 0]], "relaxed_in": "r²SCAN+rVV10", "starting_structure": "a calculated one from the Alexandria database"}, "values": {"band_gap_eV": 3.35, "gap_type": "direct", "least_direct_gap_eV": 3.35, "band_gap_with_spin_orbit_eV": null}, "ground_state": {"method": "r²SCAN+rVV10", "program": "dft", "energy_above_hull_meV_per_atom": 24, "band_gap_eV": 1.25, "band_gap_with_spin_orbit_eV": 1.07, "magnetic_order": "antiferromagnetic", "kind_of_order_is_decided_in_this_method": false}, "notes_on_the_results": {"notes": ["HSE06 with spin–orbit coupling isn't set up here for magnets. The change that the coupling makes in r²SCAN+rVV10 would leave a gap of 3.17 eV, but what it does to this partly filled shell there needn't hold in HSE06.", "The remaining notes are on the crystal's structure and ground state.", "The ground state's moments on protactinium are the spins alone, without the orbital moments that spin–orbit coupling brings. The real moments on protactinium, and their order, may be quite different, or they may vanish.", "The magnetic order is undecided, since the lowest states are too close to rank with confidence. The spins lie 7.6 Å or more apart and hardly couple, so they would be paramagnetic at all but the lowest temperatures.", "The gap depends on the order: in r²SCAN+rVV10 and on the same k-points, another state, with a net moment of 1.0 μB per formula unit, has a gap that is 0.06 eV narrower."]}, "run_times": {"this_property": ["HSE06 single point with band energies, 2 runs (18 atoms, 18 k-points, bands at 5 k-points, spin-polarised): 4.2 to 5.2 min each on 32 vCPUs (Intel Xeon).", "PBEsol+U single point, 2 runs (18 atoms, 4 k-points, spin-polarised): 14 s each on 4 vCPUs (Intel Xeon).", "PBEsol+U search for the lowest filling of the orbitals (18 atoms, 4 k-points, spin-polarised, light settings): 10 s on 4 vCPUs (Intel Xeon).", "Together these used 5.1 vCPU-hours."]}}